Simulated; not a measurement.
{"formula": "Au5Zn4Ge", "space_group": "P4/mmm", "property": "relaxed structure and formation energy", "method": {"name": "r²SCAN", "program": "dft", "known_error": "On alloys and other crystals with few anions or none in our tests, it missed measured formation enthalpies by 0.05 eV per atom and volumes by 1.5% on average. Its competing phases and elements may have used any of our builds. Put on one zero, their energies agreed within 0.13 meV per atom in nine of ten, but about one magnetic run in fifty ended in another state."}, "notes": ["A learned potential took the relaxation's first steps, and DFT finished it. No distortion of lower symmetry was looked for, except any that an order of spins or orbitals brings, so the crystal may be unstable against one.", "The values with spin–orbit coupling rest on a further run, with no atom moved. All the others leave it out.", "The hull is built from a list of measured and predicted phases of these elements, in the same method. Most of those were relaxed by a learned potential and then loosely by DFT, which in a few left the potential's cell as it was.", "In our tests the cohesive energies of 22 transition metals missed by 0.4 eV per atom on average, and a compound carries its elements' errors in proportion.", "The states at the Fermi level are averaged over about 0.1 eV.", "A label such as Au1 counts that element's sites, in the structure's order.", "The formation energy is relative to fcc Au, hcp Zn and diamond Ge.", "Our list of phases has no other structure of this formula, so none was compared."], "structure": {"cell": {"a": 3.111, "c": 16.693}, "sites": [["Au", "1a", 0, 0, 0], ["Au", "2g", 0, 0, 0.1933], ["Au", "2g", 0, 0, 0.3863], ["Zn", "2h", 0.5, 0.5, 0.0964], ["Zn", "2h", 0.5, 0.5, 0.2899], ["Ge", "1d", 0.5, 0.5, 0.5]], "relaxed_in": "r²SCAN", "before_relaxation": {"source": "a calculated one from the Alexandria database", "space_group": "P4/mmm", "cell": {"a": 3.234, "c": 16.02}, "sites": [["Au", "1a", 0, 0, 0], ["Au", "2g", 0, 0, 0.1952], ["Au", "2g", 0, 0, 0.3887], ["Zn", "2h", 0.5, 0.5, 0.0978], ["Zn", "2h", 0.5, 0.5, 0.2915], ["Ge", "1d", 0.5, 0.5, 0.5]]}}, "values": {"formation_energy_eV_per_atom": -0.111, "energy_above_hull_meV_per_atom": 82, "cohesive_energy_eV_per_atom": 2.8, "band_gap_eV": 0.0, "states_at_fermi_level_per_eV_per_atom": 0.23, "unenhanced_sommerfeld_coefficient_mJ_per_K2_per_mol_of_atoms": 0.55, "density_g_per_cm3": 13.56, "volume_Å3_per_atom": 16.16, "magnetic_order": "none", "formation_energy_with_spin_orbit_eV_per_atom": -0.115, "band_gap_with_spin_orbit_eV": 0.0, "states_at_fermi_level_with_spin_orbit_per_eV_per_atom": 0.24, "dimensions_of_bonding": 3, "is_polar": false, "nearest_neighbours_Å": {"Au–Zn": 2.73, "Au–Ge": 2.91}, "neighbours": {"Au1": "8 Zn at 2.73 Å and 4 Au at 3.11 Å", "Au2": "8 Zn at 2.73 Å and 4 Au at 3.11 Å", "Au3": "4 Zn at 2.73 Å, 4 Ge at 2.91 Å and 4 Au at 3.11 Å", "Zn1": "8 Au at 2.73 Å and 4 Zn at 3.11 Å", "Zn2": "8 Au at 2.73 Å and 4 Zn at 3.11 Å", "Ge": "8 Au at 2.91 Å and 4 Ge at 3.11 Å"}, "shortest_distances_of_other_pairs_Å": {"Zn–Ge": 3.51}, "lowest_mixture_of_other_formulas": [{"formula": "AuZn", "space_group": "P2_13", "share_of_atoms": 0.5, "formation_energy_eV_per_atom": -0.232, "structure_is_by_analogy": true}, {"formula": "Au5Zn3", "space_group": "Ibam", "share_of_atoms": 0.4, "formation_energy_eV_per_atom": -0.192, "structure_is_from": "the Materials Project"}, {"formula": "Ge", "share_of_atoms": 0.1}], "energy_above_that_mixture_meV_per_atom": 82}, "notes_on_the_results": {"notes": ["Without a learned potential's first steps, DFT ends in a similar structure, which isn't clearly lower.", "The AuZn in the mixture lies 10 meV per atom below a measured form, which is in space group Pm-3m (COD 1510322).", "No lower state came from starting with parallel spins."]}, "run_times": {"relaxation_and_ground_state": ["The learned potential PET-MAD, first guess at the structure, which DFT may not use (10 atoms): 18 s on 4 vCPUs (AMD EPYC).", "r²SCAN single point, 10 runs (10 atoms): from 11 s (64 k-points, spin-polarised) to 21 s (256 k-points, spin-polarised, light settings) on 4 vCPUs (Intel Xeon), summing to 2.5 min.", "r²SCAN relaxation, 2 runs (10 atoms): 11 s (288 k-points, 7 steps) and 25 s (256 k-points, 16 steps) on 16 vCPUs (Intel Xeon).", "r²SCAN relaxation (10 atoms, 98 k-points, 5 steps): 13 s on 4 vCPUs (Intel Xeon).", "r²SCAN single point with band energies (10 atoms, 324 k-points, bands at 162 k-points): 17 s on 16 vCPUs (Intel Xeon).", "r²SCAN single point with density of states (10 atoms, 162 k-points, 1,296-point k-mesh for the density of states): 22 s on 4 vCPUs (Intel Xeon).", "r²SCAN+SOC single point with density of states (10 atoms, 162 k-points, 1,296-point k-mesh for the density of states): 21 s on 16 vCPUs (Intel Xeon).", "Together these used 33 vCPU-minutes."]}}